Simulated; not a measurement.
{"formula": "Mn12Ge4N3", "space_group": "P4/m", "property": "plasma frequency and Fermi velocity", "method": {"name": "r²SCAN", "program": "The DFT code and BoltzTraP2 26.3.1", "known_error": "In our tests on 28 metals, its plasma frequencies missed the measured ones by 13% in the median and were mostly too high, most of all in the magnets Fe and FeSn, at 1.7 and 2.6 times the measured."}, "notes": ["BoltzTraP2 interpolated the bands from 656 irreducible k-points. The sums over the Fermi surface are at 300 K, without spin–orbit coupling. The plasma frequency is Drude's, unscreened. All electrons are taken to have one mean free path λ, which isn't calculated. Correlations that make electrons heavier are left out.", "These are the figures of the magnetic order that is given, and can change much with that order.", "The remaining notes are on the crystal's structure and ground state.", "A non-collinear magnetic order, of which none was calculated, may be lower.", "r²SCAN can give a metal moments that are too large, or that the real one lacks, and can choose the wrong order.", "r²SCAN's large moments on Mn made several metals' volumes over 5% too large in our tests."], "caution": "The crystal's structure or ground state is in some doubt; see the notes after the results.", "structure": {"cell": {"a": 5.588, "c": 8.048}, "sites": [["Mn", "2g", 0, 0, 0.2495], ["Mn", "2h", 0.5, 0.5, 0.2533], ["Mn", "4j", 0.1883, 0.3115, 0], ["Mn", "4k", 0.2543, 0.2521, 0.5], ["Ge", "4i", 0, 0.5, 0.2722], ["N", "1a", 0, 0, 0], ["N", "1b", 0, 0, 0.5], ["N", "1c", 0.5, 0.5, 0]], "relaxed_in": "r²SCAN", "starting_structure": "a calculated one from the Materials Project"}, "values": {"plasma_frequency_eV": 1.9, "rms_fermi_velocity_1e5_m_per_s": 1.81, "resistivity_times_mean_free_path_1e-16_ohm_m2": 27.7, "lowest_plasma_frequency_eV": 1.58, "highest_plasma_frequency_eV": 2.04, "resistivity_times_mean_free_path_along_best_axis_1e-16_ohm_m2": 25.0, "resistivity_times_mean_free_path_along_worst_axis_1e-16_ohm_m2": 35.3}, "ground_state": {"method": "r²SCAN", "program": "dft", "energy_above_hull_meV_per_atom": 7, "magnetic_order": "antiferromagnetic", "kind_of_order_is_decided_in_this_method": false}, "notes_on_the_results": {"notes": ["The plasma frequency is 2.04 eV in the ab plane and 1.58 along c, with a root mean square of 1.90. On their own k-mesh, these sums have 0.55 states per eV and atom at the Fermi level.", "The resistivity times λ is 25.0 × 10⁻¹⁶ Ω m² in the ab plane and 35.3 along c, with a harmonic mean of 27.7.", "The remaining notes are on the crystal's structure and ground state.", "The magnetic order is undecided, since the lowest states are too close to rank with confidence.", "In its magnetic order, a distortion shifts atoms by up to 0.09 Å, which is averaged out in the structure that is given."]}, "run_times": {"this_property": ["r²SCAN single point with band energies, 6 runs (19 atoms, 392 k-points, spin-polarised): from 93 s (bands at 328 k-points) to 4.6 min (bands at 320 k-points) on 16 vCPUs, summing to 17 min.", "BoltzTraP2, band interpolation and Boltzmann transport, 3 runs (19 atoms, 16 bands): from 4 s (96 irreducible k-points) to 5 s (656 irreducible k-points) on 4 vCPUs (AMD EPYC), summing to 14 s.", "Together these used 4.5 vCPU-hours."]}}